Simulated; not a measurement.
{"what": "The least recoil energy that knocks MoF₃ off a surface, as in sputtering and in the ion step of plasma atomic layer etching", "surface": "a monolayer of MoS₂, then modified (S replaced by F: 12 in the cell, or 8.6 per nm²)", "kick": "It's given to the group MoF₃, led by its Mo, with ligands that it shared with its neighbours, along the outward normal. All its atoms get the same velocity, whereas a real collision usually hits one. Of a recoil of the Mo alone, only 63% would be the motion of the group as a whole, so its threshold could be quite different.", "series": "Other records change the material, its ending, the modifier, its coverage, the kicked atoms or the angle.", "method": "Born–Oppenheimer molecular dynamics in plane-wave PAW DFT, with r²SCAN in VASP, a cutoff of 400 eV and no dipole correction. It has Γ alone, Gaussian smearing of 0.08 eV, whose free energy it follows, and the PAW files F, Mo and S.", "search": "The kicked atoms are given one common velocity, and the rest start still, at 0 K. Velocity Verlet moves them on VASP's forces, with no thermostat and a time step that keeps each move under about 0.1 Å. As bonds stretch, the electrons are solved again from spin-polarised starts, and a lower state is taken. A trial near the threshold then goes back to about where that state became the lower. The energy that it still gains is added to the outward motion of the kicked atoms and their ligands. A trial ends once the leading atom has turned back, or has come clear, with whatever it carries, by 2.5 Å more than the covalent radii's sum and at least 4 Å, or by 0.8 Å less once it's over the whole slab and pulled by under 0.2 eV/Å. One that does neither in 1.6 ps or 700 steps, or that nears the slab's next image, counts as not leaving. One that is clear counts as leaving if it has energy to spare. That is its kinetic energy along the normal, less the binding that remains and the numerical drift of the total energy, of which a hot molecule, or one with atoms that weren't kicked, is charged only its rise's share. The binding comes from the slab and the fragment calculated apart, each neutral and as it stands. Kicks are tried until one that takes it off and one that doesn't lie within 6%. That assumes that a stronger kick never does less, which can fail where the atom runs into others or can take them with it. Where that seemed likely, a weaker kick was tried too.", "limits": "This is one site and one direction, and counts only the first flight. What leaves is taken to be neutral, and the electrons stay in their lowest state that was found. Their total spin is free to change, which a real flight may be too quick for, and would then cost more. There are no vibrations, which would spread the threshold, and no spin–orbit coupling, which would lower it for a heavy open-shell atom. It isn't the ion energy at which sputtering begins, since an ion passes on only part of its energy, and that has to be turned outwards.", "check_against_measurements": "Three thresholds in r²SCAN were checked against electron-beam damage. A threshold's largest part is the energy to free an atom, which was checked by 24 elements' cohesive energies, without zero-point or spin–orbit terms. In r²SCAN those are a mean of 0.36 eV (6%) off, and the differences between elements 0.51 eV (25%), of which 94% have the right sign. The three thresholds meet the marks that were set beforehand, and those differences miss theirs, of 20%. Neither check has a surface of this sort, so it's unchecked.", "slab": "Mo₁₆F₁₂S₂₀, over 140 Å². The sheet has the bulk crystal's lattice, and hangs free. The modified layer is the lowest, in r²SCAN+rVV10 in our DFT code, of those that learned potentials proposed after 31,699 trial structures. A plasma leaves a layer that is less ordered, and often thicker. Its lattice is r²SCAN+rVV10's, from our DFT code. Its free atoms were relaxed in r²SCAN in VASP, to a largest force of 0.03 eV/Å.", "threshold_in_r²SCAN": {"eV": 11.5, "between_eV": [11.33, 11.69], "found": "as the middle of those two kicks, to within 1.6%", "the_Mo_leaves_just_above_it_as": "MoF₃", "ratio_to_the_frozen_removal_energy": 0.95}, "the_kicked_atoms": {"about": "In r²SCAN, before the kick. Bonds are judged by distance, up to 1.25 times the covalent radii's sum, but none is counted between a compound's cations, and only one for an H on a non-metal. Bader's charges scatter by about 0.1 e between like atoms.", "kicked_mass_Da": 152.9, "depth_of_the_Mo_under_the_highest_atom_Å": 1.9, "bonds_to_the_rest_Å": {"Mo–S": [2.33, 2.35, 2.53], "F–Mo": [2.21, 2.25, 2.27, 2.29, 2.35, 2.38]}, "bonds_within_the_group_Å": {"Mo–F": [2.18, 2.21, 2.24]}, "Bader_charges_e": {"the_kicked_Mo": 1.32, "the_whole_group": -0.8, "mean_of_the_atoms_that_hold_it": {"Mo": 1.23, "S": -0.52}}, "the_slab's_gap_on_these_k_points_eV": 0.37}, "frozen_removal_energy": {"about": "The energy to take the kicked atoms far away with every atom frozen, theirs and the slab's, as single points on the r²SCAN structure. The slab and the free atoms are each neutral, and each the lowest that a few starting spins led to. The other methods start from r²SCAN's electronic states, and only rVV10 has long-range dispersion. Nothing relaxes, so it's more than a desorption energy.", "eV": {"r²SCAN": 12.06, "r²SCAN+rVV10": 12.61, "PBEsol": 12.73, "RPBE": 9.78, "HSE06": 11.15}, "the_methods": "agree that it costs energy", "spread_eV": 2.96, "spread_%_of_r²SCAN's": 24.5, "moments_in_r²SCAN_μB": {"free MoF₃": 3, "the slab that is left": 1.0}}, "trials_in_r²SCAN": [{"kick_eV": 10.31, "outcome": "the Mo turned back", "after_fs": 217, "steps_calculated": 80, "highest_rise_of_the_group's_centre_Å": 1.93, "gained_by_changes_of_spin_state_eV": 0.05, "drift_of_the_total_energy_%_of_the_kick": 1.3}, {"kick_eV": 10.98, "outcome": "the Mo turned back", "after_fs": 272, "steps_calculated": 97, "highest_rise_of_the_group's_centre_Å": 2.6, "gained_by_changes_of_spin_state_eV": 0.05, "drift_of_the_total_energy_%_of_the_kick": 0.3}, {"kick_eV": 11.33, "outcome": "the Mo turned back", "after_fs": 428, "steps_calculated": 149, "highest_rise_of_the_group's_centre_Å": 3.51, "gained_by_changes_of_spin_state_eV": 0.09, "drift_of_the_total_energy_%_of_the_kick": 2.2}, {"kick_eV": 11.69, "outcome": "MoF₃ leaves", "after_fs": 428, "steps_calculated": 145, "highest_rise_of_the_group's_centre_Å": 5.08, "binding_that_remains_eV": 0.1, "gained_by_changes_of_spin_state_eV": 0.05, "drift_of_the_total_energy_%_of_the_kick": 2.0}, {"kick_eV": 12.45, "outcome": "MoF₃ leaves", "after_fs": 337, "steps_calculated": 117, "highest_rise_of_the_group's_centre_Å": 5.4, "kinetic_energy_along_the_normal_eV": 1.13, "binding_that_remains_eV": 0.01, "spare_eV": 1.02, "gained_by_changes_of_spin_state_eV": 0.05, "drift_of_the_total_energy_%_of_the_kick": 1.5}, {"kick_eV": 13.31, "outcome": "MoF₃ leaves", "after_fs": 210, "steps_calculated": 79, "highest_rise_of_the_group's_centre_Å": 4.5, "kinetic_energy_along_the_normal_eV": 2.09, "binding_that_remains_eV": 0.29, "spare_eV": 1.73, "gained_by_changes_of_spin_state_eV": 0.05, "drift_of_the_total_energy_%_of_the_kick": 0.8}, {"kick_eV": 17.19, "outcome": "MoF₃ leaves", "after_fs": 113, "steps_calculated": 58, "highest_rise_of_the_group's_centre_Å": 3.84, "kinetic_energy_along_the_normal_eV": 7.56, "binding_that_remains_eV": 0.14, "spare_eV": 7.36, "gained_by_changes_of_spin_state_eV": 0.05, "drift_of_the_total_energy_%_of_the_kick": 0.5}], "the_slowest_flight_that_left": {"about": "In r²SCAN, after the kick of 11.69 eV. The rise, the kinetic energy and the pull are along the normal, for the centre of mass of the kicked atoms with any ligands that hung on them, less any that have broken away. Their moment is that within the PAW spheres, which hold only part of it.", "columns": ["fs", "rise_Å", "kinetic_energy_eV", "the_cell's_potential_energy_eV", "pull_back_eV_per_Å", "moment_μB"], "rows": [[15.04, 0.55, 8.6, 2.89, 8.74, 1.12], [32.18, 1.04, 4.72, 5.55, 6.5, 2.17], [54.96, 1.51, 2.62, 7.1, 2.67, 2.52], [87.65, 2.02, 1.34, 7.74, 2.14, 2.73], [133.42, 2.53, 0.86, 8.31, -0.01, 2.94], [179.18, 3.02, 0.95, 8.79, 0.07, 2.68], [224.95, 3.5, 0.74, 8.66, 0.83, 2.96], [283.79, 4.01, 0.51, 8.54, 0.31, 2.76], [349.17, 4.51, 0.44, 8.75, 0.1, 2.7], [417.82, 5.01, 0.41, 8.82, 0.08, 2.66]], "hardest_pull_eV_per_Å": 8.74, "at_a_rise_of_Å": 0.55, "as_MoF₃_comes_clear": {"angle_from_the_normal_deg": 16, "kinetic_energy_of_its_sideways_motion_eV": 0.03, "kinetic_energy_of_its_rotation_and_vibration_eV": 0.84, "kinetic_energy_of_the_slab_eV": 1.83, "largest_move_of_an_atom_of_the_slab_Å": 1.73}}, "tests_of_the_method": {"The frozen removal energy in r²SCAN on a shifted 2×2 mesh": {"eV": 11.88, "difference_eV": -0.18, "difference_%": -1.5}}, "structure": {"about": "In Å, with atoms counted from 0.", "cell": [[12.693, 0.0, 0.0], [-6.346, 10.992, 0.0], [0.0, 0.0, 17.3]], "symbols": ["S", "S", "S", "S", "S", "S", "S", "S", "S", "S", "S", "S", "S", "S", "S", "S", "Mo", "Mo", "Mo", "Mo", "Mo", "Mo", "Mo", "Mo", "F", "F", "S", "S", "F", "F", "F", "F", "Mo", "Mo", "Mo", "Mo", "Mo", "Mo", "Mo", "Mo", "F", "F", "S", "S", "F", "F", "F", "F"], "positions": [[1.496, 0.893, 2.131], [0.071, 3.67, 1.919], [-1.682, 6.383, 2.121], [-3.119, 9.162, 1.918], [4.63, 0.981, 1.806], [3.206, 3.692, 2.27], [1.452, 6.48, 1.799], [0.022, 9.192, 2.267], [7.847, 0.89, 2.129], [6.418, 3.67, 1.923], [4.666, 6.381, 2.129], [3.231, 9.162, 1.92], [10.977, 0.985, 1.814], [9.546, 3.693, 2.273], [7.793, 6.481, 1.803], [6.365, 9.192, 2.277], [-0.38, 1.948, 3.462], [-1.271, 4.555, 3.619], [3.227, 1.609, 3.583], [1.399, 4.854, 3.472], [5.969, 1.941, 3.458], [5.076, 4.553, 3.625], [9.569, 1.609, 3.588], [7.743, 4.853, 3.477], [1.457, 2.707, 4.49], [-3.122, 5.602, 4.615], [6.421, 5.503, 5.358], [3.245, 0.001, 5.357], [6.388, 0.103, 4.612], [7.797, 2.69, 4.498], [-1.756, 2.826, 4.903], [4.603, 2.814, 4.903], [-3.557, 7.429, 3.455], [-4.45, 10.056, 3.624], [0.045, 7.105, 3.571], [-1.79, 10.337, 3.474], [2.79, 7.428, 3.455], [1.895, 10.053, 3.623], [6.39, 7.105, 3.58], [4.556, 10.339, 3.479], [-1.725, 8.199, 4.486], [-6.304, 11.107, 4.616], [3.241, 10.991, 5.361], [0.073, 5.503, 5.35], [3.217, 5.596, 4.616], [4.617, 8.192, 4.497], [-4.929, 8.316, 4.898], [1.409, 8.314, 4.892]], "held_atoms": [], "kicked_atoms": [16, 30, 24, 41], "direction_of_the_kick": [0, 0, 1], "moves_of_over_0.2_Å_by_the_end_of_the_trial_at_11.69_eV": {"S 0": [0.17, -0.15, 0.26], "S 1": [-0.09, 0.06, 1.16], "S 2": [0.1, 0.29, 0.87], "S 3": [0.19, -0.04, 0.72], "S 4": [0.21, 0.0, 0.69], "S 5": [-0.16, 0.02, 0.59], "S 6": [-0.05, -0.05, 0.81], "S 7": [0.01, 0.02, 0.71], "S 8": [-0.08, -0.11, 0.97], "S 9": [0.24, -0.1, 0.87], "S 10": [0.06, -0.07, 0.52], "S 11": [-0.3, -0.03, 0.69], "S 12": [0.14, -0.09, 1.06], "S 13": [0.19, -0.02, 1.72], "S 14": [0.23, -0.15, 0.84], "S 15": [-0.13, -0.02, 0.67], "Mo 16": [0.11, 0.13, 5.54], "Mo 17": [0.08, 0.48, 0.88], "Mo 18": [-0.09, -0.08, 0.35], "Mo 19": [0.06, 0.05, 0.88], "Mo 20": [0.05, -0.03, 0.87], "Mo 21": [-0.04, -0.11, 0.58], "Mo 22": [-0.05, -0.27, 0.89], "Mo 23": [-0.06, 0.01, 1.0], "F 24": [-0.96, -0.84, 2.89], "F 25": [0.21, 0.59, 1.16], "S 26": [-0.3, 0.01, 0.69], "S 27": [-0.33, 0.12, 0.44], "F 28": [-0.1, -0.1, 0.92], "F 29": [-0.16, -0.1, 1.05], "F 30": [-0.45, -0.87, 4.12], "F 31": [-0.15, 0.04, 0.62], "Mo 32": [0.05, 0.07, 0.84], "Mo 33": [0.0, 0.02, 0.38], "Mo 34": [0.11, 0.19, 0.84], "Mo 35": [0.07, 0.07, 0.81], "Mo 36": [0.1, -0.1, 0.69], "Mo 37": [-0.13, -0.22, 0.87], "Mo 38": [0.01, -0.04, 0.62], "Mo 39": [-0.23, -0.28, 0.76], "F 40": [0.24, 0.26, 0.87], "F 41": [0.52, 2.49, 5.94], "S 42": [-0.07, -0.21, 0.9], "S 43": [0.08, 0.15, 0.91], "F 44": [0.12, -0.05, 0.73], "F 45": [0.1, -0.06, 0.68], "F 46": [-0.17, 0.07, 0.61], "F 47": [0.34, -0.24, 0.93]}}, "run_times": ["r²SCAN relaxation in VASP (48 atoms): 2,919 s on 16 vCPUs (AMD EPYC).", "single point in VASP (r²SCAN), 8 runs (44 to 48 atoms): 74 to 736 s each on 16 vCPUs (AMD EPYC, Intel Xeon).", "single points of a free atom or molecule in VASP, in several spin states (r²SCAN), 5 runs (4 atoms): 331 to 546 s each on 16 vCPUs (AMD EPYC).", "a leg of a r²SCAN trajectory in VASP, 22 runs (48 atoms): 1,470 to 4,893 s each on 16 vCPUs (AMD EPYC, Intel Xeon).", "single points in VASP (r²SCAN, r²SCAN+rVV10, PBEsol, RPBE), 2 runs (44 to 48 atoms): 192 to 222 s each on 16 vCPUs (AMD EPYC, Intel Xeon).", "single points of a free atom or molecule in VASP, in several spin states (r²SCAN, r²SCAN+rVV10, PBEsol, RPBE) (4 atoms): 614 s on 16 vCPUs (AMD EPYC).", "r²SCAN single point in VASP, with Bader's charges by critic2 (48 atoms): 110 s on 16 vCPUs (AMD EPYC).", "single points in VASP (r²SCAN, HSE06), 2 runs (44 to 48 atoms): 377 to 736 s each on 16 vCPUs (AMD EPYC).", "single points of a free atom or molecule in VASP, in several spin states (r²SCAN, HSE06) (4 atoms): 817 s on 16 vCPUs (Intel Xeon)."]}